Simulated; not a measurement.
{"formula": "SrLa2Cu2", "space_group": "P4/mbm", "property": "relaxed structure and formation energy", "method": {"name": "r²SCAN", "program": "dft", "known_error": "On alloys and other crystals with few anions or none in our tests, it missed measured formation enthalpies by 0.05 eV per atom and volumes by 1.5% on average. Its competing phases and elements may have used any of our builds. Put on one zero, their energies agreed within 0.13 meV per atom in nine of ten, but about one magnetic run in fifty ended in another state."}, "notes": ["The hull is built from a list of measured and predicted phases of these elements, in the same method. Most of those were relaxed by a learned potential and then loosely by DFT, which in a few left the potential's cell as it was.", "In our tests the cohesive energies of 22 transition metals missed by 0.4 eV per atom on average, and a compound carries its elements' errors in proportion.", "The states at the Fermi level are averaged over about 0.1 eV.", "The formation energy is relative to fcc Sr (ferromagnetic in r²SCAN, unlike the real metal; the moments lower that metal by about 8 meV per Sr atom), double hcp La and fcc Cu.", "Our list of phases has no other structure of this formula, so none was compared."], "structure": {"cell": {"a": 8.446, "c": 4.013}, "sites": [["Sr", "2a", 0, 0, 0], ["La", "4h", 0.1529, 0.6529, 0.5], ["Cu", "4g", 0.3845, 0.8845, 0]], "relaxed_in": "r²SCAN", "before_relaxation": {"source": "a calculated one from the Alexandria database", "space_group": "P4/mbm", "cell": {"a": 8.49, "c": 3.977}, "sites": [["Sr", "2a", 0, 0, 0], ["La", "4h", 0.1544, 0.6544, 0.5], ["Cu", "4g", 0.3823, 0.8823, 0]]}}, "values": {"formation_energy_eV_per_atom": -0.008, "energy_above_hull_meV_per_atom": 122, "cohesive_energy_eV_per_atom": 3.5, "band_gap_eV": 0.0, "states_at_fermi_level_per_eV_per_atom": 0.98, "unenhanced_sommerfeld_coefficient_mJ_per_K2_per_mol_of_atoms": 2.31, "density_g_per_cm3": 5.71, "volume_Å3_per_atom": 28.63, "magnetic_order": "none", "dimensions_of_bonding": 3, "is_polar": false, "nearest_neighbours_Å": {"Cu–Cu": 2.76, "La–Cu": 3.04, "Sr–Cu": 3.39}, "neighbours": {"Sr": "4 Cu at 3.39 Å, 8 La at 3.78 Å and 2 Sr at 4.01 Å", "La": "6 Cu (4 at 3.04 and 2 at 3.42 Å), 3 La (1 at 3.65 and 2 at 4.01 Å) and 4 Sr at 3.78 Å", "Cu": "1 Cu at 2.76 Å, 6 La (4 at 3.04 and 2 at 3.42 Å) and 2 Sr at 3.39 Å"}, "lowest_mixture_of_other_formulas": [{"formula": "LaCu", "space_group": "Pnma", "share_of_atoms": 0.8, "formation_energy_eV_per_atom": -0.162, "structure_is_from": "the Materials Project"}, {"formula": "Sr", "share_of_atoms": 0.2}], "energy_above_that_mixture_meV_per_atom": 122}, "notes_on_the_results": {"notes": ["DFT reaches this structure both by itself and after a learned potential has taken the relaxation's first steps. No distortion of lower symmetry was looked for, except any that an order of spins or orbitals brings, so the crystal may be unstable against one.", "The relaxed crystal is itself among the listed phases, one built by analogy with a form of La₂MgCu₂.", "No lower state came from starting with parallel or opposed spins. The first, coarse run had moments, which died in the relaxation."]}, "run_times": {"relaxation_and_ground_state": ["The learned potential PET-MAD, first guess at the structure, which DFT may not use (10 atoms): 14 s on 4 vCPUs (Intel Xeon).", "r²SCAN single point, 10 runs: from 12 s (10 atoms, 108 k-points, light settings) to 2.3 min (10 atoms, 108 k-points, spin-polarised, light settings) on 4 vCPUs (Intel Xeon), summing to 9.8 min.", "r²SCAN single point (20 atoms, 54 k-points, spin-polarised, light settings): 49 s on 16 vCPUs (Intel Xeon).", "r²SCAN relaxation, 2 runs (10 atoms, 160 k-points, spin-polarised, 6 steps): 15 to 35 s each on 16 vCPUs.", "r²SCAN relaxation (10 atoms, 72 k-points, 3 steps): 22 s on 4 vCPUs (Intel Xeon).", "r²SCAN single point with band energies (10 atoms, 160 k-points, bands at 103 k-points): 18 s on 16 vCPUs (Intel Xeon).", "Together these used 73 vCPU-minutes."]}}